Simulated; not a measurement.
{"material": "amorphous Si₀.₆B₀.₄O₀.₇₂N₀.₇₂ on Ge", "family": "amorphous insulators on silicon, germanium and other cubic channels", "design": {"channel": "Ge", "host": "Si", "guest": "B", "share": 0.4, "nitrogen": 0.5}, "what": "one periodic stack of amorphous Si₀.₆B₀.₄O₀.₇₂N₀.₇₂ and Ge(001), with two interfaces", "formula": "B27Ge88N55O54Si40", "method": "A stack is periodic, with two abrupt interfaces on Ge(001), and has no native oxide, interlayer, hydrogen or fixed charge. The insulator has just enough extra anions to take the electrons of the faces' cut bonds. The insulator was melted and quenched between the faces by the learned potential PET-MAD, with every mass set to 25 u, under restraints that keep the channel whole, its back bonds free of anions, the anions apart and the film unpolarised. Then r²SCAN relaxed it for up to about eight steps at one k-point, with the channel's inner planes held, and lined up the two sides by the potentials at their atoms. The insulator's edges are medians over 6 cells of the glass alone, which PET-MAD quenched and r²SCAN relaxed. They are from PBE0 with 1/ε∞ of exact exchange, in one snapshot of PET-MAD's zero-point and 300 K vibrations. The channel's edges are HSE06's at r²SCAN's lattice, with the valence edge raised as spin–orbit coupling raises r²SCAN's. The code is our DFT code, but for the channel's lattice and spin–orbit shift and the glass's ε∞, which are VASP's.", "check_against_measurements": {"summary": "This method failed its check, against internal photoemission from one group on 12 channels and photoemission from seven groups on silicon. Between channels, a change in the insulator's conduction edge over the channel's valence edge was 0.68 eV off (root mean square), where 0.5 was allowed and predicting no change gives 0.70. A change of insulator was 0.69 eV off for electrons, against 0.64, and 0.87 for holes, against 0.92. Without silica, both were about twice as far off as predicting no change. Against internal photoemission, the conduction edges of insulators other than silica lay 0.5 eV too low on silicon, on average, and 0.5 eV too high on germanium. Barriers for holes were 0.7 eV too high on average, and Al₂O₃'s and HfO₂'s on silicon 0.9 to 2.3 eV too high. Nine of the alloy channels weren't compared, SiGe among them. The channel's gap, which the barrier for electrons subtracts, is unchecked, as are the density, the permittivity and the bonds.", "properties": {}}, "caveats": ["The potential feels no long-range field, and it sets where the ions near the interface end up, and so the interface's dipole. Melting eight pairs again in r²SCAN moved their mean barriers by up to 0.7 eV, and the standard errors leave that out.", "A stack has a gap if r²SCAN gives it over 0.3 eV at its one k-point. The others are averaged in, and the mean is unsound if they are the majority.", "By our own rule, a cell is partly crystallised if its cations' strongest Bragg peak is over half a perfect crystal's. Glassy ones have 0.15 to 0.4 of it, and some lie between.", "The hybrid's gaps of these glasses can miss those of real films by about 2 eV either way. Silica's is 9.9 eV against a measured 8.9 (Afanas'ev and Stesmans, 2000)."], "this_stack": {"electron_barrier_ev": null, "hole_barrier_ev": null, "r2scan_gap_at_one_k_point_ev": 0.015}, "mean_of_all_stacks": {"electron_barrier_ev": null, "hole_barrier_ev": null, "percent_with_a_gap": 10.0}, "partly_crystallised": false, "strongest_bragg_peak_of_the_cations": 0.192, "mean_atom_of_the_channel_faces": {"bonds_to_insulator_anions": 1.75, "bonds_to_insulator_cations": 0.0, "bonds_along_the_face": 0.25, "share_with_under_four_bonds": 0.0}, "largest_force_left_ev_angstrom": 0.116, "quench_ps": 13.8, "structure_from_learned_potential": {"lattice_angstrom": [[11.361, 0.0, 0.0], [0.0, 11.361, 0.0], [0.0, 0.0, 33.11]], "sites_fractional": [["Ge", 0.9859, 0.9612, 0.4179], ["Ge", 0.2495, 0.275, 0.4369], ["Ge", 0.9567, 0.4522, 0.4298], ["Ge", 0.3511, 0.7975, 0.4328], ["Ge", 0.4764, 0.9681, 0.4128], ["Ge", 0.7549, 0.2441, 0.4269], ["Ge", 0.4735, 0.4971, 0.4359], ["Ge", 0.7837, 0.7671, 0.4205], ["Ge", 0.1128, 0.3634, 0.3874], ["Ge", 0.3614, 0.1341, 0.3884], ["Ge", 0.1506, 0.8564, 0.3891], ["Ge", 0.3845, 0.6293, 0.3867], ["Ge", 0.616, 0.3757, 0.3905], ["Ge", 0.8749, 0.1172, 0.3827], ["Ge", 0.639, 0.8736, 0.379], ["Ge", 0.8776, 0.6086, 0.3841], ["Ge", 0.9989, 0.2447, 0.3419], ["Ge", 0.2484, 0.9999, 0.3441], ["Ge", 0.0069, 0.7437, 0.345], ["Ge", 0.244, 0.5002, 0.3463], ["Ge", 0.4961, 0.2509, 0.3451], ["Ge", 0.7515, 0.0046, 0.3391], ["Ge", 0.5045, 0.7485, 0.3412], ["Ge", 0.7422, 0.4941, 0.3438], ["Ge", 0.125, 0.125, 0.3002], ["Ge", 0.375, 0.375, 0.3002], ["Ge", 0.125, 0.625, 0.3002], ["Ge", 0.375, 0.875, 0.3002], ["Ge", 0.625, 0.125, 0.3002], ["Ge", 0.875, 0.375, 0.3002], ["Ge", 0.625, 0.625, 0.3002], ["Ge", 0.875, 0.875, 0.3002], ["Ge", 0.0, 0.0, 0.2573], ["Ge", 0.25, 0.25, 0.2573], ["Ge", 0.0, 0.5, 0.2573], ["Ge", 0.25, 0.75, 0.2573], ["Ge", 0.5, 0.0, 0.2573], ["Ge", 0.75, 0.25, 0.2573], ["Ge", 0.5, 0.5, 0.2573], ["Ge", 0.75, 0.75, 0.2573], ["Ge", 0.125, 0.375, 0.2144], ["Ge", 0.375, 0.125, 0.2144], ["Ge", 0.125, 0.875, 0.2144], ["Ge", 0.375, 0.625, 0.2144], ["Ge", 0.625, 0.375, 0.2144], ["Ge", 0.875, 0.125, 0.2144], ["Ge", 0.625, 0.875, 0.2144], ["Ge", 0.875, 0.625, 0.2144], ["Ge", 0.0, 0.25, 0.1716], ["Ge", 0.25, 0.0, 0.1716], ["Ge", 0.0, 0.75, 0.1716], ["Ge", 0.25, 0.5, 0.1716], ["Ge", 0.5, 0.25, 0.1716], ["Ge", 0.75, 0.0, 0.1716], ["Ge", 0.5, 0.75, 0.1716], ["Ge", 0.75, 0.5, 0.1716], ["Ge", 0.125, 0.125, 0.1287], ["Ge", 0.375, 0.375, 0.1287], ["Ge", 0.125, 0.625, 0.1287], ["Ge", 0.375, 0.875, 0.1287], ["Ge", 0.625, 0.125, 0.1287], ["Ge", 0.875, 0.375, 0.1287], ["Ge", 0.625, 0.625, 0.1287], ["Ge", 0.875, 0.875, 0.1287], ["Ge", 0.0072, 0.9937, 0.084], ["Ge", 0.2525, 0.2505, 0.0842], ["Ge", 0.9939, 0.5066, 0.088], ["Ge", 0.2581, 0.7481, 0.0872], ["Ge", 0.4837, 0.0146, 0.0872], ["Ge", 0.7648, 0.2411, 0.087], ["Ge", 0.5053, 0.5015, 0.0839], ["Ge", 0.7525, 0.7459, 0.0831], ["Ge", 0.1375, 0.4003, 0.0491], ["Ge", 0.3693, 0.132, 0.0355], ["Ge", 0.1229, 0.8482, 0.0427], ["Ge", 0.404, 0.6582, 0.0418], ["Ge", 0.6364, 0.363, 0.0474], ["Ge", 0.9088, 0.1408, 0.0408], ["Ge", 0.6158, 0.8889, 0.0516], ["Ge", 0.8835, 0.6174, 0.0372], ["Ge", 0.0159, 0.308, 0.9974], ["Ge", 0.2417, 0.9745, 0.0001], ["Ge", 0.0684, 0.6719, 0.9978], ["Ge", 0.2579, 0.5394, 0.0095], ["Ge", 0.5459, 0.2321, 0.997], ["Ge", 0.7451, 0.0224, 0.0169], ["Ge", 0.5012, 0.8276, 0.9908], ["Ge", 0.7619, 0.4695, 0.9995], ["B", 0.3359, 0.3094, 0.8655], ["N", 0.7723, 0.2183, 0.6427], ["N", 0.4093, 0.9738, 0.6798], ["Si", 0.9582, 0.8019, 0.4954], ["O", 0.8271, 0.8682, 0.7163], ["N", 0.375, 0.9159, 0.9697], ["O", 0.6609, 0.0157, 0.6918], ["O", 0.2508, 0.5657, 0.613], ["N", 0.3839, 0.5095, 0.7505], ["N", 0.4639, 0.5332, 0.9093], ["O", 0.1972, 0.4329, 0.7938], ["O", 0.903, 0.3327, 0.6776], ["Si", 0.6326, 0.2983, 0.9086], ["O", 0.054, 0.5178, 0.4629], ["N", 0.7559, 0.2289, 0.9281], ["O", 0.2791, 0.5269, 0.6865], ["N", 0.0166, 0.5189, 0.5455], ["N", 0.2789, 0.3558, 0.9015], ["Si", 0.8503, 0.7754, 0.6783], ["O", 0.1938, 0.2595, 0.5715], ["B", 0.3003, 0.4628, 0.7205], ["B", 0.9696, 0.6256, 0.7201], ["O", 0.5711, 0.1839, 0.8884], ["N", 0.4341, 0.7893, 0.4824], ["N", 0.8166, 0.452, 0.5768], ["Si", 0.4662, 0.6667, 0.516], ["B", 0.8598, 0.2987, 0.9351], ["O", 0.096, 0.8083, 0.7485], ["O", 0.432, 0.7706, 0.8118], ["Si", 0.6568, 0.6105, 0.7962], ["B", 0.7668, 0.03, 0.8835], ["Si", 0.3449, 0.8334, 0.6854], ["N", 0.4288, 0.3243, 0.5251], ["N", 0.3596, 0.4756, 0.9719], ["B", 0.7855, 0.332, 0.6612], ["B", 0.1929, 0.875, 0.5719], ["O", 0.7587, 0.6652, 0.6746], ["N", 0.9082, 0.8423, 0.4461], ["Si", 0.8649, 0.5625, 0.7907], ["Si", 0.1809, 0.3151, 0.766], ["N", 0.4828, 0.9385, 0.5349], ["B", 0.1288, 0.6684, 0.9129], ["Si", 0.2006, 0.1945, 0.529], ["N", 0.7289, 0.0056, 0.9227], ["Si", 0.9588, 0.3095, 0.8055], ["Si", 0.0945, 0.566, 0.5078], ["B", 0.024, 0.2336, 0.8835], ["N", 0.7106, 0.4268, 0.6548], ["N", 0.0409, 0.1908, 0.631], ["N", 0.7823, 0.6487, 0.8241], ["N", 0.6221, 0.825, 0.5983], ["N", 0.6352, 0.5531, 0.9712], ["O", 0.0348, 0.2633, 0.8441], ["Si", 0.5809, 0.3038, 0.534], ["Si", 0.5478, 0.9465, 0.5805], ["O", 0.2596, 0.2017, 0.78], ["N", 0.614, 0.6735, 0.5312], ["B", 0.097, 0.7913, 0.7076], ["N", 0.7961, 0.0706, 0.8494], ["O", 0.8962, 0.0809, 0.6889], ["Si", 0.4924, 0.8031, 0.7677], ["N", 0.9916, 0.7239, 0.6908], ["N", 0.9531, 0.5084, 0.7156], ["N", 0.1078, 0.1531, 0.9023], ["N", 0.3851, 0.3561, 0.8273], ["O", 0.9513, 0.6612, 0.7635], ["O", 0.673, 0.3669, 0.5031], ["O", 0.5317, 0.988, 0.4678], ["O", 0.5512, 0.9285, 0.7688], ["O", 0.461, 0.9928, 0.8937], ["O", 0.7915, 0.908, 0.9821], ["B", 0.3598, 0.9919, 0.5399], ["Si", 0.3176, 0.6894, 0.6042], ["N", 0.5523, 0.1628, 0.5147], ["N", 0.002, 0.8155, 0.8156], ["N", 0.5831, 0.6841, 0.7595], ["B", 0.7834, 0.1291, 0.8118], ["O", 0.0937, 0.9401, 0.5801], ["N", 0.3348, 0.1128, 0.5279], ["O", 0.0123, 0.9285, 0.8921], ["Si", 0.1123, 0.0058, 0.9141], ["N", 0.9867, 0.9387, 0.5136], ["O", 0.2338, 0.5259, 0.5112], ["O", 0.3309, 0.5955, 0.8283], ["B", 0.0189, 0.7741, 0.7786], ["N", 0.446, 0.5401, 0.489], ["O", 0.6855, 0.7197, 0.4586], ["Si", 0.3333, 0.4767, 0.8006], ["O", 0.1236, 0.7269, 0.878], ["B", 0.7136, 0.1183, 0.9442], ["N", 0.6657, 0.0283, 0.5987], ["O", 0.1465, 0.2858, 0.9667], ["Si", 0.5089, 0.4751, 0.9558], ["B", 0.0526, 0.9936, 0.5465], ["N", 0.0358, 0.6881, 0.9433], ["O", 0.2679, 0.9141, 0.5422], ["N", 0.0817, 0.1043, 0.5264], ["N", 0.6207, 0.8089, 0.9512], ["O", 0.5427, 0.5716, 0.689], ["O", 0.0624, 0.4636, 0.654], ["Si", 0.5677, 0.0726, 0.7741], ["Si", 0.3931, 0.0669, 0.639], ["N", 0.216, 0.2942, 0.4906], ["O", 0.7863, 0.5386, 0.489], ["N", 0.3555, 0.3926, 0.444], ["Si", 0.7955, 0.9797, 0.6872], ["B", 0.7109, 0.9088, 0.6152], ["N", 0.658, 0.4088, 0.879], ["N", 0.5455, 0.3284, 0.9523], ["Si", 0.4708, 0.1115, 0.8659], ["B", 0.7662, 0.4217, 0.4851], ["Si", 0.4762, 0.6214, 0.7287], ["Si", 0.2172, 0.2321, 0.9271], ["Si", 0.5792, 0.6869, 0.5818], ["Si", 0.3314, 0.4208, 0.4969], ["N", 0.4841, 0.1109, 0.8148], ["O", 0.0464, 0.0669, 0.4532], ["N", 0.3365, 0.1817, 0.8622], ["B", 0.593, 0.1004, 0.4812], ["N", 0.6836, 0.6455, 0.8919], ["B", 0.4273, 0.1952, 0.5221], ["Si", 0.9211, 0.1863, 0.6558], ["Si", 0.6852, 0.6719, 0.9422], ["O", 0.2084, 0.7732, 0.5909], ["O", 0.2171, 0.5889, 0.9199], ["O", 0.3182, 0.1329, 0.9414], ["N", 0.8901, 0.7261, 0.8868], ["N", 0.5131, 0.1496, 0.7363], ["B", 0.9187, 0.4847, 0.5625], ["N", 0.4075, 0.761, 0.7258], ["O", 0.237, 0.3595, 0.7237], ["B", 0.9157, 0.6998, 0.9286], ["Si", 0.3204, 0.4922, 0.9209], ["O", 0.2393, 0.9489, 0.9014], ["B", 0.9784, 0.4411, 0.6826], ["O", 0.8251, 0.6793, 0.9555], ["O", 0.9356, 0.4508, 0.8081], ["O", 0.7414, 0.5194, 0.7689], ["N", 0.4276, 0.6806, 0.5677], ["O", 0.1211, 0.9996, 0.9646], ["N", 0.5168, 0.1522, 0.6481], ["Si", 0.6941, 0.4335, 0.6016], ["Si", 0.7324, 0.6667, 0.5019], ["O", 0.7072, 0.0879, 0.7835], ["Si", 0.2048, 0.4753, 0.6473], ["N", 0.8052, 0.8884, 0.6435], ["Si", 0.6604, 0.5672, 0.6614], ["Si", 0.6435, 0.1736, 0.6183], ["Si", 0.3689, 0.2082, 0.8111], ["O", 0.9483, 0.2974, 0.9073], ["Si", 0.5291, 0.0755, 0.6945], ["B", 0.0339, 0.0418, 0.4927], ["O", 0.4193, 0.988, 0.5987], ["B", 0.7125, 0.9032, 0.9508], ["O", 0.1967, 0.826, 0.6867], ["N", 0.8807, 0.3724, 0.9715], ["O", 0.6815, 0.1276, 0.4554], ["O", 0.8429, 0.2311, 0.8017], ["Si", 0.1758, 0.228, 0.6194], ["B", 0.7854, 0.6756, 0.8671], ["B", 0.4869, 0.8986, 0.4952], ["N", 0.6483, 0.1109, 0.9824], ["N", 0.6228, 0.5723, 0.6106], ["N", 0.8395, 0.3583, 0.4557], ["O", 0.0435, 0.2827, 0.7664], ["N", 0.5429, 0.5852, 0.8293], ["B", 0.4356, 0.6561, 0.8246], ["O", 0.0715, 0.713, 0.4997], ["O", 0.374, 0.7527, 0.6444], ["Si", 0.585, 0.5333, 0.8762], ["N", 0.6235, 0.3002, 0.5839], ["Si", 0.0065, 0.805, 0.864], ["Si", 0.3537, 0.9959, 0.9253], ["O", 0.2428, 0.3425, 0.6388], ["O", 0.844, 0.7428, 0.5173], ["O", 0.2666, 0.1206, 0.631]]}, "structure_after_r2scan": {"lattice_angstrom": [[11.361, 0.0, 0.0], [0.0, 11.361, 0.0], [0.0, 0.0, 33.11]], "sites_fractional": [["Ge", 0.9805, 0.9629, 0.4205], ["Ge", 0.2405, 0.2723, 0.4382], ["Ge", 0.9489, 0.4518, 0.4312], ["Ge", 0.344, 0.7975, 0.4316], ["Ge", 0.4699, 0.9674, 0.413], ["Ge", 0.7484, 0.2431, 0.4282], ["Ge", 0.4619, 0.496, 0.4369], ["Ge", 0.7766, 0.7686, 0.4215], ["Ge", 0.1066, 0.3642, 0.3883], ["Ge", 0.3578, 0.1339, 0.3887], ["Ge", 0.1444, 0.8605, 0.3895], ["Ge", 0.3787, 0.6288, 0.386], ["Ge", 0.6114, 0.3751, 0.3908], ["Ge", 0.8713, 0.1177, 0.3838], ["Ge", 0.6347, 0.876, 0.3798], ["Ge", 0.8725, 0.6098, 0.3855], ["Ge", 0.997, 0.2435, 0.3422], ["Ge", 0.2467, 0.9986, 0.344], ["Ge", 0.0055, 0.742, 0.346], ["Ge", 0.2413, 0.4982, 0.3467], ["Ge", 0.4937, 0.2503, 0.3456], ["Ge", 0.7503, 0.0038, 0.3396], ["Ge", 0.5029, 0.7471, 0.3415], ["Ge", 0.7405, 0.4931, 0.3442], ["Ge", 0.125, 0.125, 0.3002], ["Ge", 0.375, 0.375, 0.3002], ["Ge", 0.125, 0.625, 0.3002], ["Ge", 0.375, 0.875, 0.3002], ["Ge", 0.625, 0.125, 0.3002], ["Ge", 0.875, 0.375, 0.3002], ["Ge", 0.625, 0.625, 0.3002], ["Ge", 0.875, 0.875, 0.3002], ["Ge", 0.0, 0.0, 0.2573], ["Ge", 0.25, 0.25, 0.2573], ["Ge", 0.0, 0.5, 0.2573], ["Ge", 0.25, 0.75, 0.2573], ["Ge", 0.5, 0.0, 0.2573], ["Ge", 0.75, 0.25, 0.2573], ["Ge", 0.5, 0.5, 0.2573], ["Ge", 0.75, 0.75, 0.2573], ["Ge", 0.125, 0.375, 0.2144], ["Ge", 0.375, 0.125, 0.2144], ["Ge", 0.125, 0.875, 0.2144], ["Ge", 0.375, 0.625, 0.2144], ["Ge", 0.625, 0.375, 0.2144], ["Ge", 0.875, 0.125, 0.2144], ["Ge", 0.625, 0.875, 0.2144], ["Ge", 0.875, 0.625, 0.2144], ["Ge", 0.0, 0.25, 0.1716], ["Ge", 0.25, 0.0, 0.1716], ["Ge", 0.0, 0.75, 0.1716], ["Ge", 0.25, 0.5, 0.1716], ["Ge", 0.5, 0.25, 0.1716], ["Ge", 0.75, 0.0, 0.1716], ["Ge", 0.5, 0.75, 0.1716], ["Ge", 0.75, 0.5, 0.1716], ["Ge", 0.125, 0.125, 0.1287], ["Ge", 0.375, 0.375, 0.1287], ["Ge", 0.125, 0.625, 0.1287], ["Ge", 0.375, 0.875, 0.1287], ["Ge", 0.625, 0.125, 0.1287], ["Ge", 0.875, 0.375, 0.1287], ["Ge", 0.625, 0.625, 0.1287], ["Ge", 0.875, 0.875, 0.1287], ["Ge", 0.0048, 0.9952, 0.084], ["Ge", 0.2496, 0.2519, 0.0845], ["Ge", 0.9913, 0.5081, 0.0882], ["Ge", 0.2547, 0.751, 0.0875], ["Ge", 0.4814, 0.0151, 0.087], ["Ge", 0.7621, 0.243, 0.0866], ["Ge", 0.5015, 0.5043, 0.0843], ["Ge", 0.7501, 0.7476, 0.0833], ["Ge", 0.1318, 0.3987, 0.0488], ["Ge", 0.3637, 0.1329, 0.0349], ["Ge", 0.1183, 0.8491, 0.0422], ["Ge", 0.398, 0.6592, 0.042], ["Ge", 0.6295, 0.3644, 0.0475], ["Ge", 0.9041, 0.1397, 0.0398], ["Ge", 0.6124, 0.8885, 0.0505], ["Ge", 0.8771, 0.6178, 0.0374], ["Ge", 0.0075, 0.3094, 0.9974], ["Ge", 0.2362, 0.9761, 1.0], ["Ge", 0.0597, 0.6729, 0.998], ["Ge", 0.2494, 0.5411, 0.0106], ["Ge", 0.5394, 0.2331, 0.9972], ["Ge", 0.74, 0.0226, 0.0161], ["Ge", 0.4942, 0.8295, 0.9904], ["Ge", 0.7534, 0.4716, 0.0005], ["B", 0.3215, 0.3125, 0.8659], ["N", 0.7582, 0.2187, 0.6427], ["N", 0.3932, 0.973, 0.6775], ["Si", 0.9475, 0.8015, 0.4969], ["O", 0.8102, 0.868, 0.7171], ["N", 0.3692, 0.9179, 0.9696], ["O", 0.6468, 0.019, 0.6921], ["O", 0.2413, 0.5583, 0.6123], ["N", 0.3643, 0.511, 0.7508], ["N", 0.4527, 0.534, 0.9101], ["O", 0.1784, 0.4351, 0.7953], ["O", 0.8893, 0.332, 0.6779], ["Si", 0.6206, 0.3001, 0.9083], ["O", 0.0455, 0.5077, 0.4664], ["N", 0.7444, 0.2319, 0.9274], ["O", 0.2611, 0.529, 0.6867], ["N", 0.0081, 0.5237, 0.5498], ["N", 0.2673, 0.3571, 0.9023], ["Si", 0.8336, 0.7756, 0.6787], ["O", 0.1786, 0.2662, 0.5721], ["B", 0.2799, 0.4657, 0.721], ["B", 0.9542, 0.6256, 0.7203], ["O", 0.5558, 0.1891, 0.8874], ["N", 0.4212, 0.7908, 0.4821], ["N", 0.8017, 0.4558, 0.5758], ["Si", 0.4538, 0.668, 0.516], ["B", 0.8483, 0.3004, 0.9361], ["O", 0.0802, 0.8069, 0.7491], ["O", 0.4136, 0.772, 0.8108], ["Si", 0.6419, 0.6146, 0.7961], ["B", 0.7476, 0.0306, 0.8816], ["Si", 0.3263, 0.8313, 0.6841], ["N", 0.419, 0.325, 0.5256], ["N", 0.3493, 0.4768, 0.9727], ["B", 0.7717, 0.332, 0.6612], ["B", 0.18, 0.8698, 0.5726], ["O", 0.7415, 0.6659, 0.6756], ["N", 0.9004, 0.8436, 0.4475], ["Si", 0.8496, 0.5623, 0.7916], ["Si", 0.1608, 0.3183, 0.767], ["N", 0.4734, 0.9374, 0.5346], ["B", 0.1175, 0.6675, 0.913], ["Si", 0.1909, 0.1935, 0.5309], ["N", 0.7168, 0.0086, 0.9217], ["Si", 0.9389, 0.3087, 0.8067], ["Si", 0.0838, 0.5645, 0.5098], ["B", 0.0107, 0.2305, 0.8847], ["N", 0.6977, 0.4274, 0.6546], ["N", 0.0248, 0.1889, 0.6309], ["N", 0.7688, 0.6515, 0.8245], ["N", 0.6091, 0.825, 0.5988], ["N", 0.6251, 0.5535, 0.9722], ["O", 0.0131, 0.2599, 0.8452], ["Si", 0.5705, 0.3047, 0.5331], ["Si", 0.5389, 0.9461, 0.5795], ["O", 0.2428, 0.2063, 0.7803], ["N", 0.6019, 0.6741, 0.531], ["B", 0.0807, 0.7914, 0.7078], ["N", 0.7758, 0.0684, 0.8468], ["O", 0.881, 0.0816, 0.6899], ["Si", 0.4733, 0.8023, 0.7666], ["N", 0.9751, 0.7246, 0.6915], ["N", 0.9386, 0.5088, 0.7154], ["N", 0.0972, 0.1509, 0.9026], ["N", 0.3692, 0.3592, 0.8275], ["O", 0.9375, 0.6597, 0.7642], ["O", 0.6609, 0.3716, 0.5028], ["O", 0.5202, 0.9899, 0.4676], ["O", 0.5324, 0.9281, 0.7679], ["O", 0.4522, 0.9953, 0.893], ["O", 0.7843, 0.9099, 0.9803], ["B", 0.3507, 0.9917, 0.5449], ["Si", 0.3027, 0.6846, 0.6031], ["N", 0.5422, 0.1642, 0.5141], ["N", 0.983, 0.8152, 0.8155], ["N", 0.5653, 0.6842, 0.7592], ["B", 0.7625, 0.1312, 0.8103], ["O", 0.0823, 0.9355, 0.5822], ["N", 0.3251, 0.1134, 0.5308], ["O", 0.0046, 0.9256, 0.8919], ["Si", 0.1043, 0.0037, 0.914], ["N", 0.9782, 0.9362, 0.5156], ["O", 0.2222, 0.5219, 0.5134], ["O", 0.316, 0.5963, 0.8288], ["B", 0.002, 0.7704, 0.7784], ["N", 0.4317, 0.5418, 0.4892], ["O", 0.6762, 0.7202, 0.4586], ["Si", 0.3153, 0.4785, 0.8008], ["O", 0.1102, 0.7214, 0.877], ["B", 0.7043, 0.1207, 0.9437], ["N", 0.6535, 0.0289, 0.5988], ["O", 0.1385, 0.2836, 0.9675], ["Si", 0.4982, 0.4762, 0.9566], ["B", 0.043, 0.9914, 0.5488], ["N", 0.0256, 0.6887, 0.9436], ["O", 0.2581, 0.9124, 0.5446], ["N", 0.0728, 0.1022, 0.5293], ["N", 0.6131, 0.81, 0.951], ["O", 0.526, 0.5693, 0.6888], ["O", 0.0476, 0.4641, 0.6535], ["Si", 0.5489, 0.0705, 0.7737], ["Si", 0.3768, 0.0683, 0.6369], ["N", 0.2061, 0.291, 0.4916], ["O", 0.7785, 0.5403, 0.4893], ["N", 0.3455, 0.3907, 0.445], ["Si", 0.7811, 0.9795, 0.6877], ["B", 0.6978, 0.9089, 0.6156], ["N", 0.6448, 0.4117, 0.8782], ["N", 0.5364, 0.3303, 0.9525], ["Si", 0.4566, 0.1141, 0.8652], ["B", 0.7567, 0.4237, 0.4853], ["Si", 0.4586, 0.6204, 0.7283], ["Si", 0.207, 0.2311, 0.927], ["Si", 0.5666, 0.6876, 0.5816], ["Si", 0.32, 0.4186, 0.4982], ["N", 0.4671, 0.1137, 0.8139], ["O", 0.0411, 0.0653, 0.456], ["N", 0.3226, 0.1844, 0.8626], ["B", 0.5838, 0.1005, 0.4812], ["N", 0.6728, 0.6437, 0.8927], ["B", 0.4165, 0.1945, 0.5228], ["Si", 0.9057, 0.1861, 0.6565], ["Si", 0.6751, 0.6719, 0.9432], ["O", 0.1908, 0.7621, 0.5886], ["O", 0.2072, 0.591, 0.9211], ["O", 0.3081, 0.1318, 0.9418], ["N", 0.8783, 0.7251, 0.8874], ["N", 0.4895, 0.1426, 0.7347], ["B", 0.9066, 0.4887, 0.5638], ["N", 0.3911, 0.7607, 0.7244], ["O", 0.2131, 0.3647, 0.7245], ["B", 0.905, 0.6991, 0.9291], ["Si", 0.3092, 0.4929, 0.9219], ["O", 0.2316, 0.9474, 0.9014], ["B", 0.9643, 0.441, 0.6823], ["O", 0.8154, 0.6767, 0.9561], ["O", 0.9186, 0.4511, 0.8102], ["O", 0.7262, 0.5218, 0.7695], ["N", 0.4156, 0.6795, 0.5677], ["O", 0.1135, 0.9946, 0.9646], ["N", 0.5019, 0.1513, 0.6467], ["Si", 0.6795, 0.4345, 0.6018], ["Si", 0.7214, 0.6673, 0.5019], ["O", 0.6879, 0.0927, 0.7806], ["Si", 0.1906, 0.4735, 0.6475], ["N", 0.7904, 0.8888, 0.6444], ["Si", 0.6453, 0.5671, 0.6618], ["Si", 0.6309, 0.1741, 0.6175], ["Si", 0.3515, 0.2115, 0.8116], ["O", 0.9416, 0.295, 0.9107], ["Si", 0.5128, 0.0706, 0.692], ["B", 0.0266, 0.0398, 0.4955], ["O", 0.4059, 0.9914, 0.5958], ["B", 0.704, 0.9057, 0.9494], ["O", 0.1791, 0.8281, 0.6869], ["N", 0.8682, 0.3729, 0.9727], ["O", 0.6753, 0.126, 0.4562], ["O", 0.8201, 0.2354, 0.8017], ["Si", 0.1597, 0.2288, 0.6194], ["B", 0.7735, 0.6761, 0.8677], ["B", 0.474, 0.9002, 0.495], ["N", 0.6431, 0.1134, 0.9825], ["N", 0.6112, 0.5728, 0.6104], ["N", 0.8311, 0.3582, 0.4569], ["O", 0.024, 0.2834, 0.7678], ["N", 0.5292, 0.5913, 0.83], ["B", 0.4194, 0.6583, 0.8244], ["O", 0.0584, 0.709, 0.5005], ["O", 0.3551, 0.7518, 0.6433], ["Si", 0.5706, 0.537, 0.8763], ["N", 0.6145, 0.3009, 0.5833], ["Si", 0.9943, 0.8025, 0.8644], ["Si", 0.3457, 0.996, 0.9251], ["O", 0.2276, 0.3389, 0.6412], ["O", 0.8321, 0.7434, 0.5181], ["O", 0.2498, 0.1189, 0.6287]]}, "definitions": "The barrier for holes is the channel's valence edge less the insulator's, and that for electrons is the insulator's conduction edge less the channel's. By our own rule, the glass's valence edge passes over one filled level for every 20 anions, which in oxides usually puts it 0.2 to 0.7 eV under the highest, and with nitrogen can put it further. Its conduction edge passes over up to as many empty levels that are spread over fewer than ten atoms.", "notes_on_the_results": {"why_null": "Most of this design's stacks have no gap, so charge can cross their interfaces and pin the line-up. The mean barriers are left null, as are those of each stack with no gap."}, "run_times": ["r²SCAN and HSE06 on the channel's crystal in our DFT code (8 atoms): 44 s on 16 vCPUs (Intel Xeon).", "melt, quench and vibrations of the glass with PET-MAD, 6 runs (134 atoms): 2,565 to 3,136 s each on 4 vCPUs (AMD EPYC).", "r²SCAN relaxation of the glass in our DFT code, 6 runs (134 atoms): 119 to 272 s each on 16 vCPUs (AMD EPYC).", "levels of the glass in our DFT code, once with HSE06 and twice with dielectric-dependent PBE0, 6 runs (134 atoms): 158 to 208 s each on 16 vCPUs (AMD EPYC).", "melt and quench of the insulator on the channel with PET-MAD, 10 runs (264 atoms): 632 to 1,518 s each on 16 vCPUs (AMD EPYC, Intel Xeon).", "r²SCAN relaxation of the stack in our DFT code, 10 runs (264 atoms): 298 to 759 s each on 16 vCPUs (AMD EPYC, Intel Xeon)."]}